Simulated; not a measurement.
{"formula": "Sr2ScGeSe5", "space_group": "Cmc2_1", "property": "relaxed structure and formation energy", "method": {"name": "r²SCAN+rVV10", "program": "dft"}, "notes": ["A learned potential took the relaxation's first steps, and DFT finished it. No distortion of lower symmetry was looked for, except any that an order of spins or orbitals brings, so the crystal may be unstable against one.", "The hull is built from a list of measured and predicted phases of these elements, in the same method. Most of those were relaxed by a learned potential and then loosely by DFT, which in a few left the potential's cell as it was.", "In our tests the cohesive energies of 22 transition metals missed by 0.4 eV per atom on average, and a compound carries its elements' errors in proportion.", "The states at the Fermi level are averaged over about 0.1 eV.", "A label such as Sr1 counts that element's sites, in the structure's order.", "Our list of phases has no other structure of this formula, so none was compared."], "structure": {"cell": {"a": 4.291, "b": 17.792, "c": 12.308}, "sites": [["Sr", "4a", 0, 0.1192, 0], ["Sr", "4a", 0, 0.1266, 0.3641], ["Sc", "4a", 0, 0.2088, 0.6592], ["Ge", "4a", 0, 0.4421, 0.2416], ["Se", "4a", 0, 0.0486, 0.6494], ["Se", "4a", 0, 0.2945, 0.0205], ["Se", "4a", 0, 0.3116, 0.3119], ["Se", "4a", 0, 0.3538, 0.6794], ["Se", "4a", 0, 0.4988, 0.9154]], "relaxed_in": "r²SCAN+rVV10", "before_relaxation": {"source": "a calculated one from the Alexandria database", "space_group": "Cmc2_1", "cell": {"a": 4.271, "b": 18.185, "c": 12.523}, "sites": [["Sr", "4a", 0, 0.1189, 0], ["Sr", "4a", 0, 0.1272, 0.3655], ["Sc", "4a", 0, 0.2102, 0.6568], ["Ge", "4a", 0, 0.4413, 0.2377], ["Se", "4a", 0, 0.0519, 0.6364], ["Se", "4a", 0, 0.2912, 0.0178], ["Se", "4a", 0, 0.3121, 0.3076], ["Se", "4a", 0, 0.3533, 0.6796], ["Se", "4a", 0, 0.4994, 0.9122]]}}, "values": {"formation_energy_eV_per_atom": -1.659, "energy_above_hull_meV_per_atom": 58, "cohesive_energy_eV_per_atom": 4.51, "band_gap_eV": 0.0, "states_at_fermi_level_per_eV_per_atom": 0.06, "unenhanced_sommerfeld_coefficient_mJ_per_K2_per_mol_of_atoms": 0.13, "density_g_per_cm3": 4.86, "volume_Å3_per_atom": 26.1, "magnetic_order": "none", "dimensions_of_bonding": 3, "is_polar": true, "nearest_neighbours_Å": {"Ge–Se": 2.38, "Sc–Se": 2.59, "Sr–Se": 3.12}, "neighbours": {"Sr1": "8 Se at 3.12 to 3.51 Å", "Sr2": "8 Se (7 at 3.14 to 3.35 and 1 at 3.78 Å) [1 more Se at 4.08 Å]", "Sc": "6 Se at 2.59 to 2.88 Å [ScSe₆ octahedron, uneven bonds, angles 80 to 103°]", "Ge": "4 Se (1 at 2.38, 2 at 2.43 and 1 at 2.48 Å) [GeSe₄, with angles of 96, 103, 113 and 124°]", "Se1": "2 Ge at 2.43 Å (124° apart), 1 Sc at 2.85 Å and 2 Sr at 3.51 and 3.78 Å", "Se2": "2 Sc at 2.74 Å (103° apart) and 3 Sr (1 at 3.13 and 2 at 3.21 Å)", "Se3": "1 Ge at 2.48 Å, 2 Sc at 2.88 Å and 3 Sr (1 at 3.35 and 2 at 3.39 Å)", "Se4": "1 Sc at 2.59 Å and 4 Sr (2 at 3.12 and 2 at 3.14 Å)", "Se5": "1 Ge at 2.38 Å and 4 Sr (2 at 3.16 and 2 at 3.21 Å)"}, "shortest_distances_of_other_pairs_Å": {"Sc–Ge": 3.58, "Sr–Sc": 3.92, "Sr–Ge": 3.99}, "lowest_mixture_of_other_formulas": [{"formula": "Sr2Ge2Se5", "space_group": "P2_1/c", "share_of_atoms": 0.5, "formation_energy_eV_per_atom": -1.252, "structure_is_from": "the Materials Project"}, {"formula": "SrSc2Se4", "space_group": "Pnma", "share_of_atoms": 0.389, "formation_energy_eV_per_atom": -2.121, "structure_is_by_analogy": true}, {"formula": "SrSe", "space_group": "Fm-3m", "share_of_atoms": 0.111, "formation_energy_eV_per_atom": -2.388, "structure_is_from": "the Materials Project"}], "energy_above_that_mixture_meV_per_atom": 58}, "notes_on_the_results": {"notes": ["Through its 8 Se, Sr1 shares faces with 3 Sr, edges with 3 Sr, 3 Sc and 2 Ge, and corners with 4 Sr, 3 Sc and 2 Ge. Through its 8 Se, Sr2 shares faces with 3 Sr and 1 Sc, edges with 3 Sr and 2 Sc, and corners with 4 Sr, 2 Sc and 5 Ge. Through its 6 Se, Sc shares a face with 1 Sr, edges with 5 Sr, 2 Sc and 2 Ge, and corners with 5 Sr. Through its 4 Se, Ge shares edges with 2 Sr and 2 Sc, and corners with 7 Sr and 2 Ge (Ge–Se–Ge 124°).", "The formation energy is relative to fcc Sr (ferromagnetic in r²SCAN+rVV10, unlike the real metal; the moments lower that metal by about 8 meV per Sr atom), hcp Sc (ferromagnetic in r²SCAN+rVV10, unlike the real metal; the moments lower that metal by about 40 meV per Sc atom), diamond Ge and trigonal Se.", "No lower state came from starting with parallel spins."], "on_the_method": {"known_error": "On compounds with a large volume per atom in our tests, it missed measured formation enthalpies by 0.06 eV per atom and volumes by 1.7% on average. Its competing phases and elements may have used any of our builds. Put on one zero, their energies agreed within 0.13 meV per atom in nine of ten, but about one magnetic run in fifty ended in another state."}}, "run_times": {"relaxation_and_ground_state": ["The learned potential PET-MAD, first guess at the structure, which DFT may not use (18 atoms): 11 s on 4 vCPUs (AMD EPYC).", "r²SCAN+rVV10 single point (18 atoms, 24 k-points, spin-polarised): 39 s on 4 vCPUs (AMD EPYC).", "r²SCAN+rVV10 single point, 4 runs (18 atoms): from 14 s (80 k-points, light settings) to 30 s (180 k-points) on 16 vCPUs (AMD EPYC), summing to 89 s.", "r²SCAN+rVV10 relaxation (18 atoms, 120 k-points, 7 steps): 54 s on 16 vCPUs (Intel Xeon).", "r²SCAN+rVV10 single point with band energies (18 atoms, 120 k-points, bands at 118 k-points): 48 s on 16 vCPUs (AMD EPYC).", "Together these used 54 vCPU-minutes."]}}